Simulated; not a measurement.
{"reaction": "Ir(allyl)(chd) + H2 → IrH(chd) + propene", "what": "Exchange of allyl in (allyl)(1,3-cyclohexadiene)iridium with H2, in the gas", "ligands": {"allyl": "allyl", "chd": "1,3-cyclohexadiene"}, "about": "Each species is calculated as one uncharged molecule in vacuum, in its lowest form found, whatever its form in a real solid, liquid or vapour. Molecules are chosen to fill series, and some have never been made.", "series": ["Exchange of X in Ir(chd)X with H2, in the gas"], "method": {"program": "The DFT code, in Gaussian basis sets, with all electrons and scalar relativity (X2C).", "structures": "Shapes, conformers and spins were searched with the learned potential OrbMol-v2. The lowest few of each spin were then relaxed in PBE0-D3(BJ), which also gave the harmonic vibrations. That used x2c-TZVPPall on C and H, and the energies' basis on other atoms.", "energies": "Single points on those structures, each with a search for lower electronic states, in x2c-TZVPPall (quadruple zeta from K on) with added diffuse functions, and with no counterpoise correction. Open shells are unrestricted, and so is a singlet where that lowers it. Each species has the spin that is lowest in ωB97M-V, which is the main method. ωB97M(2) is a double hybrid. Its second-order term can fail badly for a partly filled d shell, above all in the first row.", "CCSD(T)": "On restricted Hartree–Fock orbitals, in x2c-TZVPPall, plus MP2's change on going to x2c-QZVPPall with added diffuse functions. Hf to Hg instead have cc-pwCVTZ-PP and cc-pwCVQZ-PP, with core potentials. The valence is correlated, with any shells just under it, and the rest is frozen. It isn't extrapolated to a complete basis.", "thermal_terms": "An ideal gas at 1 bar, of rigid rotors with PBE0-D3(BJ)'s unscaled harmonic vibrations. The entropy of modes under about 100 cm⁻¹ is damped by Grimme's formula. Only one conformer counts, so entropies and free energies of floppy molecules are rough. All the methods share these terms, and the spin–orbit shift.", "charges_and_bond_orders": "Intrinsic charges and spin populations come from the DFT code's own form of intrinsic atomic orbitals, and bond orders are Wiberg–Mayer indices in similar orbitals.", "spin_orbit_coupling": "Its shift is that of self-consistent two-component PBE0, in a triple-zeta basis with spin–orbit core potentials on heavy atoms. A light degenerate radical has its first-order lowering instead, and a free F, Cl or Br atom has its hydride's shift plus that lowering (an atom's from the DFT code's built-in PBE atom)."}, "check_against_measurements": "This reaction counts as unchecked, as the check had too few cases like it. On 30 measured exchange enthalpies (nearly all the mean, per ligand, of replacing all of a centre's halides, methyls or hydrides with HF or water), ωB97M-V is off by a mean of 5 kJ/mol (11%), and passes the marks that were set beforehand.", "check_of_the_search": "Of 139 random reactions that were searched again, with 2.5 times the effort and other random starts, 0 of 263 species and 2 of 32 saddles came out over 4 kJ/mol lower. The largest fall in a barrier was 41 kJ/mol (13%). The reaction enthalpies moved by a mean of 0.1 kJ/mol (0.04%). That leaves out 1 whose repeat hadn't ended.", "products_less_reactants": {"enthalpy_at_298_K_kJ_per_mol": {"ωB97M-V": 100.7, "PBE0-D3(BJ)": 101.8, "r²SCAN-D4": 103.8, "ωB97M(2)": 115.5, "CCSD(T)": 100.5}, "agreement": "The 5 values agree on its sign. They span 15 kJ/mol, or 15% of ωB97M-V's.", "its_parts_kJ_per_mol": {"ωB97M-V electronic energy": 92.5, "spin–orbit shift": -3.8, "PBE0-D3(BJ) zero-point energy": 16.7, "heating to 298 K": -4.7}, "PBE0-D3(BJ)_entropy_at_298_K_J_per_mol_K": 67, "ωB97M-V_Gibbs_energy_at_1_bar_kJ_per_mol": {"298 K": 81, "500 K": 66, "700 K": 53}, "D3(BJ)_dispersion's_part_of_PBE0's_value_kJ_per_mol": 12.5}, "barrier": {"path": "One step, in the reactant's spin, in which one molecule of the co-reactant binds to the centre, and passes a hydrogen to the leaving ligand's donor atom. No other mechanism was searched, and one may be faster. Oxidative addition followed by reductive elimination, a common path on a centre with d electrons to spare, wasn't searched.", "no_result": "In 32 tries the learned potential OrbMol-v2 found no saddle point that joins these reactants and products. That doesn't show that there is none."}, "species": [{"species": "Ir(allyl)(chd)", "name": "(allyl)(1,3-cyclohexadiene)iridium", "formula": "C9H13Ir", "spin": "singlet", "spins_tried": ["singlet", "triplet"], "starts_relaxed": {"by the learned potential": 54, "by DFT, until clearly higher": 4}, "in_PBE0-D3(BJ)": {"bonds_to_the_centre": [{"ligand": "allyl", "count": 1, "binds": "by 3 of its 3 possible donor atoms", "distances_Å": {"Ir–C": [2.14, 2.14, 2.175]}, "sum_of_those_bonds'_orders": 1.24, "ligand's_intrinsic_charge_e": -0.33}, {"ligand": "chd", "count": 1, "binds": "by 4 of its 4 possible donor atoms", "distances_Å": {"Ir–C": [2.102, 2.105, 2.14, 2.165]}, "sum_of_those_bonds'_orders": 1.89, "ligand's_intrinsic_charge_e": -0.23}], "angles_degrees": {"allyl–Ir–chd": [166]}, "centre's_charge_e": {"intrinsic": 0.55, "Bader": 0.43}, "dipole_moment_D": 0.39, "highest_filled_level_eV": -5.75, "orbital_gap_eV": 4.4, "zero_point_energy_kJ_per_mol": 512.3, "entropy_at_298_K_J_per_mol_K": 414, "strongest_harmonic_infrared_bands_[cm⁻¹,km/mol]": [[515, 26], [3033, 83], [3094, 28], [3163, 40], [3214, 39]], "atoms_Å": "Ir 0.000 0.000 0.000; C 1.164 -1.758 -0.365; C -0.154 -2.015 -0.804; C -1.221 -1.756 0.085; H 1.425 -1.999 0.667; H 1.983 -1.804 -1.071; H -0.354 -2.120 -1.866; H -2.239 -1.796 -0.282; H -1.098 -2.007 1.139; C -1.058 2.033 -1.883; C 0.464 2.065 -2.088; C 1.196 1.587 -0.860; C 0.755 1.915 0.440; C -0.675 1.886 0.636; C -1.419 1.518 -0.512; H -1.488 3.033 -2.011; H -1.533 1.399 -2.633; H 0.750 1.438 -2.935; H 0.800 3.080 -2.331; H 2.261 1.419 -0.985; H 1.433 2.034 1.276; H -1.115 2.003 1.618; H -2.472 1.303 -0.358"}}, {"species": "H2", "name": "hydrogen", "formula": "H2", "smiles": "[H][H]", "spin": "singlet"}, {"species": "IrH(chd)", "name": "(1,3-cyclohexadiene)hydridoiridium", "formula": "C6H9Ir", "spin": "singlet", "spins_tried": ["singlet", "triplet"], "starts_relaxed": {"by the learned potential": 46, "by DFT, until clearly higher": 5}, "in_PBE0-D3(BJ)": {"bonds_to_the_centre": [{"ligand": "H", "count": 1, "distances_Å": {"Ir–H": 1.642}, "bond_order": 0.72, "relaxed_force_constant_N_per_m": 238, "ligand's_intrinsic_charge_e": -0.32}, {"ligand": "chd", "count": 1, "binds": "by 4 of its 4 possible donor atoms", "distances_Å": {"Ir–C": [2.035, 2.035, 2.161, 2.162]}, "sum_of_those_bonds'_orders": 2.39, "ligand's_intrinsic_charge_e": -0.08}], "angles_degrees": {"H–Ir–chd": [149]}, "centre's_charge_e": {"intrinsic": 0.4, "Bader": 0.36}, "dipole_moment_D": 2.41, "highest_filled_level_eV": -6.13, "orbital_gap_eV": 4.35, "zero_point_energy_kJ_per_mol": 346.0, "entropy_at_298_K_J_per_mol_K": 347, "strongest_harmonic_infrared_bands_[cm⁻¹,km/mol]": [[317, 31], [543, 72], [870, 42], [2072, 233], [3042, 56]], "atoms_Å": "Ir 0.000 0.000 0.000; H -1.066 -0.599 -1.096; C 2.609 -0.912 -0.908; C 2.438 0.489 -1.509; C 1.435 1.269 -0.688; C 1.570 1.278 0.759; C 1.723 0.003 1.304; C 1.716 -1.051 0.305; H 2.330 -1.676 -1.636; H 3.649 -1.109 -0.624; H 3.388 1.035 -1.546; H 2.071 0.422 -2.534; H 1.091 2.196 -1.139; H 1.387 2.148 1.377; H 1.667 -0.176 2.371; H 1.606 -2.065 0.683"}}, {"species": "propene", "name": "propene", "formula": "C3H6", "smiles": "C=CC", "spin": "singlet"}], "run_times": ["search over shapes, conformers and spins, with the learned potential OrbMol-v2, 4 runs (2 to 23 atoms): 10 to 229 s each on 4 vCPUs (AMD EPYC).", "PBE0-D3(BJ) relaxations and vibrations, in the DFT code (23 atoms): 463 s on 16 vCPUs (AMD EPYC).", "single points in four functionals, with PBE0's charges and bond orders, in the DFT code (23 atoms): 221 s on 16 vCPUs (AMD EPYC).", "PBE0-D3(BJ) relaxations and vibrations, in the DFT code, 2 runs (2 to 9 atoms): 3 to 12 s each on 4 vCPUs (AMD EPYC).", "single points in four functionals, with PBE0's charges and bond orders, in the DFT code, 2 runs (2 to 9 atoms): 10 to 27 s each on 4 vCPUs (AMD EPYC).", "PBE0-D3(BJ) relaxations and vibrations, in the DFT code (16 atoms): 534 s on 8 vCPUs (AMD EPYC).", "single points in four functionals, with PBE0's charges and bond orders, in the DFT code (16 atoms): 381 s on 8 vCPUs (AMD EPYC).", "PBE0 single points without and with spin–orbit coupling, in the DFT code, 2 runs (16 to 23 atoms): 14 to 21 s each on 8 vCPUs (AMD EPYC).", "CCSD(T) in a triple-zeta basis, and MP2 in a quadruple-zeta one, in the DFT code (23 atoms): 39 s on one H200.", "PBE0 single points without and with spin–orbit coupling, in the DFT code, 2 runs (2 to 9 atoms): 3 to 4 s each on 4 vCPUs (AMD EPYC).", "CCSD(T) in a triple-zeta basis, and MP2 in a quadruple-zeta one, in the DFT code (2 atoms): 3 s on 4 vCPUs (AMD EPYC).", "CCSD(T) in a triple-zeta basis, and MP2 in a quadruple-zeta one, in the DFT code (16 atoms): 280 s on 16 vCPUs (AMD EPYC).", "CCSD(T) in a triple-zeta basis, and MP2 in a quadruple-zeta one, in the DFT code (9 atoms): 7 s on 8 vCPUs (AMD EPYC).", "search for the saddle point, with the learned potential OrbMol-v2 (25 atoms): 675 s on 4 vCPUs (AMD EPYC)."]}